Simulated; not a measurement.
{"formula": "Pd2AuSn4", "space_group": "R-3m", "property": "Bader charges", "method": {"name": "r²SCAN, with Bader's analysis of the density", "program": "our DFT code", "known_error": "In our tests on over 100 crystals, our DFT code's and VASP's mean charges of an element differed by 0.01 e in the median, and by about 0.3 e at most, in perchlorates, where our DFT code's match a calculation with all the electrons."}, "notes": ["Sites are numbered by element in the order of the structure's list, and are given only where an element's atoms differ by 0.05 e or more.", "A Bader charge is not an oxidation state: in a salt it's usually smaller, and in an alloy it also counts how the atoms share the space.", "Our own script averages the atoms' charges, and gives any maximum of the density on a bond between two like atoms of a non-metal or metalloid to those atoms.", "Electrons between the atoms, as in an electride, count as an atom's unless the density has a maximum there.", "The values leave out spin–orbit coupling."], "structure": {"cell": {"a": 4.364, "c": 27.99}, "sites": [["Pd", "6c", 0, 0, 0.0994], ["Au", "3a", 0, 0, 0], ["Sn", "6c", 0, 0, 0.1993], ["Sn", "6c", 0, 0, 0.3848]], "relaxed_in": "r²SCAN", "starting_structure": "a calculated one from the Alexandria database"}, "values": {"mean_charges_e": {"Pd": -0.72, "Au": -0.74, "Sn": 0.54}, "charges_of_unlike_sites_e": {"Sn1": 0.48, "Sn2": 0.61}, "mean_basin_volumes_Å3": {"Pd": 20.2, "Au": 24.4, "Sn": 22.3}}, "ground_state": {"method": "r²SCAN", "program": "our DFT code", "energy_above_hull_meV_per_atom": 0, "magnetic_order": "none"}, "run_times": {"this_property": ["Our DFT code, r²SCAN single point with Bader charges (7 atoms, 722 k-points): 21 s on 4 vCPUs (AMD EPYC)."]}}